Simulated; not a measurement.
{"formula": "SiO2", "space_group": "P3_221", "property": "a dopant's or impurity's charge states, levels and formation energy", "of": {"defect": "P on O's site"}, "series": ["Guests on O's site in SiO2 (P3_221)", "P on O's site in different crystals"], "results": {"r²SCAN": {"method": {"name": "r²SCAN supercell at one k-point, searched from several starting structures in PBEsol, with more supplied afterwards, corrected for its size, and set against HSE06's band edges, with the energies of the states that are stable or nearly so from a larger supercell of 162 atoms", "program": "VASP 6.6.1 for the supercells and the alignment of the band edges, and our DFT code for the host's permittivities, gap in HSE06 and competing phases, with our own scripts for the search, the relaxations and the size correction", "known_error": "As it's run here, 23 levels of single acceptors were 0.20 eV from measured ones on average, or 48% of their mean depth, and mostly too deep. It gave no value for 1 more, which may be the harder ones. The tests of the method as it's run here weren't blind: the calculation, and our rules for which values count, were refined after results on those cases had been seen, though nothing was fitted to them. With earlier builds and no larger supercell, a blind test missed our pass mark on 15 acceptors, whose depths were 0.20 eV from measured ones on average (75% of the mean depth), and mostly too large. Formation energies were checked only for 8 interstitial 3d metals in Si, and were 0.43 eV (16%) from measured ones on average, and mostly too low.", "formation_energies": "They are VASP's, all lowered by 0.13 eV, which is our DFT code's difference from it on single points at a charge of 0, each with its own elements. That is because VASP's PAW files here are lighter. At a charge of +5 the shifted energy still lies about 0.26 eV above our DFT code's."}, "values": {"host_band_gap_in_HSE06_eV": 7.79, "stable_charges": null, "transition_levels": [{"charges": "+5/+4", "above_valence_band_eV": 1.16, "below_conduction_band_eV": 6.64}, {"charges": "+4/+3", "above_valence_band_eV": null, "below_conduction_band_eV": null}, {"charges": "+3/+2", "above_valence_band_eV": null, "below_conduction_band_eV": null}, {"charges": "+2/+1", "above_valence_band_eV": 1.98, "below_conduction_band_eV": 5.82}, {"charges": "+1/0", "above_valence_band_eV": 2.11, "below_conduction_band_eV": 5.68}, {"charges": "0/-1", "above_valence_band_eV": 4.97, "below_conduction_band_eV": 2.82}], "formation_energy_with_fermi_level_at_valence_band_top_eV": {"+5": -5.7, "+4": -4.54, "+3": null, "+2": -1.55, "+1": 0.43, "0": 2.54, "-1": 7.51}, "formation_energy_with_fermi_level_in_mid_gap_eV": 2.54, "growth_for_these_energies": {"favours_the_defect": "most", "chemical_potentials_from_elements_at_0_K_eV": {"P": -0.11, "O": -4.41}, "in_equilibrium_with": ["solid SiP₂ from the Materials Project"]}, "unpaired_electrons": {"+5": 0, "+4": 1, "+3": 0, "+2": 1, "+1": 0, "0": 1, "-1": 0}, "capture_of_a_carrier": {"charge_before": -1, "captures": "hole", "zero_phonon_line_eV": 4.97, "relaxation_energy_eV": 0.98, "mean_phonon_energy_meV": 89, "huang_rhys_factor": 11.0, "classical_barrier_to_nonradiative_capture_eV": 4.09, "emission_peak_if_radiative_eV": 4.0, "emission_width_at_300_K_eV": 0.72}}, "bader_charges": {"method": "Bader's partition of r²SCAN's density in our DFT code, on VASP's structures and spins, in units of e. They are usually much smaller than formal charges.", "by_the_cell's_charge": {"+5": {"guest": 2.09, "atom_that_it_replaces": -1.68, "nearest_neighbours": [{"element": "O", "count": 1, "mean_charge": -1.48, "in_the_perfect_crystal": -1.68}]}, "+4": {"guest": 1.52, "atom_that_it_replaces": -1.68, "nearest_neighbours": [{"element": "O", "count": 1, "mean_charge": -1.53, "in_the_perfect_crystal": -1.68}]}, "+2": {"guest": 0.1, "atom_that_it_replaces": -1.68, "nearest_neighbours": [{"element": "Si", "count": 1, "mean_charge": 3.17, "in_the_perfect_crystal": 3.37}, {"element": "O", "count": 1, "mean_charge": -1.61, "in_the_perfect_crystal": -1.68}]}, "+1": {"guest": -0.59, "atom_that_it_replaces": -1.68, "nearest_neighbours": [{"element": "Si", "count": 1, "mean_charge": 3.21, "in_the_perfect_crystal": 3.37}, {"element": "O", "count": 1, "mean_charge": -1.61, "in_the_perfect_crystal": -1.68}]}, "0": {"guest": -1.29, "atom_that_it_replaces": -1.68, "nearest_neighbours": [{"element": "Si", "count": 2, "mean_charge": 3.18, "in_the_perfect_crystal": 3.37}]}, "−1": {"guest": -1.93, "atom_that_it_replaces": -1.68, "nearest_neighbours": [{"element": "Si", "count": 2, "mean_charge": 3.13, "in_the_perfect_crystal": 3.37}]}}}, "second_code": {"method": "Our DFT code repeated the stable states in r²SCAN as single points on VASP's structures and spins, with its own PAW files and its own energies of the elements. It then searched each for a lower electronic state, with the spin free and the atoms held. The structures, the band edges, any change in a larger supercell and any hydrogen-like estimate are taken from the first calculation, so those aren't checked.", "levels_above_valence_band": {"(+5/+4)": {"VASP_eV": 1.16, "dft_eV": 1.24, "difference_as_percent_of_the_gap": 1.1}, "(+2/+1)": {"VASP_eV": 1.98, "dft_eV": 2.0, "difference_as_percent_of_the_gap": 0.3}, "(+1/0)": {"VASP_eV": 2.11, "dft_eV": 2.15, "difference_as_percent_of_the_gap": 0.4}, "(0/−1)": {"VASP_eV": 4.97, "dft_eV": 4.96, "difference_as_percent_of_the_gap": -0.2}}, "formation_energy_from_the_elements_in_mid_gap": {"VASP_eV": 6.96, "dft_eV": 6.83, "difference_as_percent": -1.9}, "search_by_charge": {"+5": "It found no state more than 0.05 eV lower.", "+4": "It found no state more than 0.05 eV lower.", "+2": "It found no state more than 0.05 eV lower.", "+1": "It found no state more than 0.05 eV lower.", "0": "It found no state more than 0.05 eV lower.", "−1": "It found no state more than 0.05 eV lower."}}, "g0w0": {"method": "Our DFT code ran G₀W₀ from r²SCAN, without spin–orbit coupling, on the host's own cell, with a k-mesh of 3×3×3, and on the defect's closed shells, with the supercell's 72 sites and one k-point. A closed shell's quasiparticle gives the level with the atoms held, and our own code corrects that for the cell's size, taking its charge as a point. VASP's energy of the relaxation that follows is added where an electron leaves, and subtracted where one arrives. A level that takes several electrons at once is the mean of its steps. These levels weren't converged in the cell's size or checked against measurements, and a d or f level can depend strongly on the functional from which G₀W₀ starts.", "host's_gap_eV": 9.7, "levels": {"(+5/+4)": {"r²SCAN's_level_as_percent_of_HSE06's_gap": 15, "G₀W₀'s_level_above_its_valence_band_eV": 1.93, "as_percent_of_its_gap": 20, "steps": [{"from_charge": 5, "to_charge": 4, "G₀W₀'s_level_with_the_atoms_held_eV": 2.65, "r²SCAN's_relaxation_energy_eV": 2.16, "change_in_a_larger_supercell_eV": 1.44}]}, "(+2/+1)": {"r²SCAN's_level_as_percent_of_HSE06's_gap": 25, "G₀W₀'s_level_above_its_valence_band_eV": 2.81, "as_percent_of_its_gap": 29, "steps": [{"from_charge": 1, "to_charge": 2, "G₀W₀'s_level_with_the_atoms_held_eV": 1.15, "r²SCAN's_relaxation_energy_eV": 1.75, "change_in_a_larger_supercell_eV": -0.09}]}, "(+1/0)": {"r²SCAN's_level_as_percent_of_HSE06's_gap": 27, "G₀W₀'s_level_above_its_valence_band_eV": 3.29, "as_percent_of_its_gap": 34, "steps": [{"from_charge": 1, "to_charge": 0, "G₀W₀'s_level_with_the_atoms_held_eV": 6.96, "r²SCAN's_relaxation_energy_eV": 3.26, "change_in_a_larger_supercell_eV": -0.4}]}, "(0/−1)": {"r²SCAN's_level_as_percent_of_HSE06's_gap": 64, "G₀W₀'s_level_above_its_valence_band_eV": 6.13, "as_percent_of_its_gap": 63, "steps": [{"from_charge": -1, "to_charge": 0, "G₀W₀'s_level_with_the_atoms_held_eV": 5.19, "r²SCAN's_relaxation_energy_eV": 0.98, "change_in_a_larger_supercell_eV": -0.04}]}}}}, "HSE06": {"method": {"name": "HSE06 supercell at one k-point, with the atoms relaxed from where r²SCAN left them after a search in PBEsol, and also from where the other hybrid did, and from the structures that were supplied afterwards, and corrected for its size, with r²SCAN's changes of energy in a larger supercell of 162 atoms", "program": "Our DFT code, after the semilocal runs in VASP 6.6.1, with our own scripts for the search, the relaxations and the size correction", "known_error": "As it's run here, 22 levels of single acceptors were 0.12 eV from measured ones on average, or 29% of their mean depth. It gave no value for 2 more, which may be the harder ones. The tests of the method as it's run here weren't blind: the calculation, and our rules for which values count, were refined after results on those cases had been seen, though nothing was fitted to them."}, "values": {"host_band_gap_eV": 7.82, "stable_charges": null, "transition_levels": [{"charges": "+5/+4", "above_valence_band_eV": 1.24, "below_conduction_band_eV": 6.58}, {"charges": "+4/+2", "above_valence_band_eV": null, "below_conduction_band_eV": null}, {"charges": "+2/+1", "above_valence_band_eV": 1.93, "below_conduction_band_eV": 5.89}, {"charges": "+1/0", "above_valence_band_eV": 2.26, "below_conduction_band_eV": 5.56}, {"charges": "0/-1", "above_valence_band_eV": 4.9, "below_conduction_band_eV": 2.92}], "capture_of_a_carrier": {"charge_before": -1, "captures": "hole", "zero_phonon_line_eV": 4.9, "relaxation_energy_eV": 1.05, "mean_phonon_energy_meV": 90, "huang_rhys_factor": 11.6, "classical_barrier_to_nonradiative_capture_eV": 3.55, "emission_peak_if_radiative_eV": 3.85, "emission_width_at_300_K_eV": 0.75}}}, "DD-RSH-CAM": {"method": {"name": "DD-RSH-CAM supercell at one k-point, with the atoms relaxed from where r²SCAN left them after a search in PBEsol, and also from where the other hybrid did, and from the structures that were supplied afterwards, and corrected for its size, with r²SCAN's changes of energy in a larger supercell of 162 atoms", "program": "Our DFT code, after the semilocal runs in VASP 6.6.1, with our own scripts for the search, the relaxations and the size correction", "known_error": "As it's run here, 20 levels of single acceptors were 0.53 eV from measured ones on average, or 122% of their mean depth, and mostly too deep. We count that as a miss. It gave no value for 4 more, which may be the harder ones. The tests of the method as it's run here weren't blind: the calculation, and our rules for which values count, were refined after results on those cases had been seen, though nothing was fitted to them."}, "values": {"host_band_gap_eV": 10.96, "stable_charges": null, "transition_levels": [{"charges": "+5/+4", "above_valence_band_eV": 3.11, "below_conduction_band_eV": 7.85}, {"charges": "+4/+2", "above_valence_band_eV": null, "below_conduction_band_eV": null}, {"charges": "+2/+1", "above_valence_band_eV": 3.97, "below_conduction_band_eV": 7.0}, {"charges": "+1/0", "above_valence_band_eV": 4.26, "below_conduction_band_eV": 6.7}, {"charges": "0/-1", "above_valence_band_eV": 7.06, "below_conduction_band_eV": 3.9}], "capture_of_a_carrier": {"charge_before": -1, "captures": "hole", "zero_phonon_line_eV": 7.06, "relaxation_energy_eV": 1.05, "mean_phonon_energy_meV": 94, "huang_rhys_factor": 11.1, "classical_barrier_to_nonradiative_capture_eV": 8.64, "emission_peak_if_radiative_eV": 6.01, "emission_width_at_300_K_eV": 0.76}}}}, "agreement": "This defect has no settled list of stable charges in r²SCAN, HSE06 or DD-RSH-CAM, so the functionals aren't compared on those, or on whether it has donor or acceptor levels. Of the levels that can be compared, (+5/+4) differs most: r²SCAN, HSE06 and DD-RSH-CAM put it 15%, 16% and 28% of the way up their gaps, and differ by 13% of the gap. Levels that aren't settled in r²SCAN, HSE06 and DD-RSH-CAM are left out of this comparison, and may differ more. These results aren't independent: they share the structures that were supplied, the hybrids otherwise start from r²SCAN's structures and spins, or from each other's, and try no other charge, and r²SCAN takes HSE06's band edges. At a charge of +4 the two hybrids ended in different structures. Each tried the other's only where its notes say so, and no value of r²SCAN's comes from either.", "formation_energy_from_the_elements_in_mid_gap": {"about": "The guest comes from its element at 0 K, and any atom that it replaces returns to its own, so no compound limits their chemical potentials. The Fermi level is in the middle of HSE06's gap, and each method has its own lowest charge there. The elements have r²SCAN's structures and magnetic orders in each method, but for weak moments and moves worth under 0.05 eV, and any change that r²SCAN found in a larger supercell is added in each, unless the notes on HSE06 say otherwise. Unless it's noted otherwise, the r²SCAN and rev-vdW-DF2 values are VASP's, shifted by our DFT code's difference from it on single points in r²SCAN. The HSE06 value comes from the same code and supercells as its levels, with no dispersion forces. The rev-vdW-DF2 value comes from single points in VASP on r²SCAN's structures and spins, at each charge within 0.5 eV of the lowest in r²SCAN. HSE06's and rev-vdW-DF2's formation energies haven't been checked against measurements.", "r²SCAN": {"program": "VASP, shifted towards our DFT code", "charge": 0, "energy_eV": 6.83}, "HSE06": {"no_value": "It isn't settled in this method."}, "rev-vdW-DF2": {"program": "VASP, shifted towards our DFT code", "charge": 0, "energy_eV": 6.61}, "agreement": {"on_the_sign": "they agree", "spread_eV": 0.22, "spread_as_percent_of_the_mean_size": 3}}, "explaining_quantities": {"about": "These are for the first supercell, and the charges that came out stable, except those whose energy is only an estimate. Each functional relaxes from the last one's structure, and stops once it's predicted to gain under 8 meV more (16 in r²SCAN, after its first step), so distances may be a few hundredths of an Å off its own minimum, or still the last one's. One k-point can split bonds that should be equal, by as much as 6% for a soft centre in a narrow gap, and so a splitting of that size doesn't show a real distortion. A guest's move off its site may be false too. Orbitals are Kohn–Sham ones at the supercell's one k-point, which misses the band edges, and count from that functional's own valence-band top with no correction for the cell's charge, so they aren't transition levels. The nearest atoms needn't all be bonded.", "host_band_edges_on_r²SCAN's_structure_with_the_mean_potentials_aligned": {"r²SCAN": {"valence_band_top_eV": 0.0, "conduction_band_bottom_eV": 6.6}, "HSE06": {"valence_band_top_eV": -0.89, "conduction_band_bottom_eV": 6.9}}, "host_static_permittivity_in_r²SCAN_principal_values": [4.4, 4.4, 4.6], "r²SCAN": {"moments_and_shares": "within VASP's atomic spheres", "nearest_atoms_of_the_replaced_atom_Å": {"Si": [1.61, 1.62]}, "by_charge": {"+5": {"is_settled": false, "nearest_atoms_Å": {"O": [1.47, 2.21]}, "guest_off_its_site_Å": 1.59, "largest_move_of_a_host_atom_Å": 2.36, "the_cell's_moment_μB": 0, "highest_filled_orbital": {"eV": 0.28, "percent_on_the_guest": 0}, "lowest_empty_orbital": {"eV": 3.08, "percent_on_the_guest": 62}}, "+4": {"is_settled": false, "nearest_atoms_Å": {"O": [1.52, 2.84]}, "guest_off_its_site_Å": 1.32, "largest_move_of_a_host_atom_Å": 2.33, "the_cell's_moment_μB": 1, "moment_on_the_guest_μB": 0.39, "highest_filled_orbital": {"eV": 1.97, "percent_on_the_guest": 66}, "lowest_empty_orbital": {"eV": 3.15, "percent_on_the_guest": 67}}, "+2": {"is_settled": false, "nearest_atoms_Å": {"O": [1.85], "Si": [2.26]}, "guest_off_its_site_Å": 1.07, "largest_move_of_a_host_atom_Å": 1.46, "the_cell's_moment_μB": 1, "moment_on_the_guest_μB": 0.41, "highest_filled_orbital": {"eV": 1.4, "percent_on_the_guest": 68}, "lowest_empty_orbital": {"eV": 3.74, "percent_on_the_guest": 76}}, "+1": {"is_settled": false, "nearest_atoms_Å": {"O": [1.85], "Si": [2.21, 2.26]}, "guest_off_its_site_Å": 1.1, "largest_move_of_a_host_atom_Å": 0.8, "the_cell's_moment_μB": 0, "highest_filled_orbital": {"eV": 1.38, "percent_on_the_guest": 56}, "lowest_empty_orbital": {"eV": 4.43, "percent_on_the_guest": 48}}, "0": {"is_settled": false, "nearest_atoms_Å": {"Si": [2.14, 2.16]}, "guest_off_its_site_Å": 0.73, "largest_move_of_a_host_atom_Å": 0.58, "the_cell's_moment_μB": 1, "moment_on_the_guest_μB": 0.38, "highest_filled_orbital": {"eV": 1.81, "percent_on_the_guest": 67}, "lowest_empty_orbital": {"eV": 3.96, "percent_on_the_guest": 71}}, "-1": {"is_settled": false, "nearest_atoms_Å": {"Si": [2.07, 2.09]}, "guest_off_its_site_Å": 0.74, "largest_move_of_a_host_atom_Å": 0.48, "the_cell's_moment_μB": 0, "highest_filled_orbital": {"eV": 3.73, "percent_on_the_guest": 70}, "lowest_empty_orbital": {"eV": 7.24, "percent_on_the_guest": 2}}}}, "HSE06": {"moments_and_shares": "Hirshfeld's and Voronoi's, in our DFT code", "nearest_atoms_of_the_replaced_atom_Å": {"Si": [1.61, 1.61]}, "by_charge": {"+5": {"is_settled": false, "nearest_atoms_Å": {"O": [1.48, 2.09]}, "guest_off_its_site_Å": 1.64, "largest_move_of_a_host_atom_Å": 2.37, "the_cell's_moment_μB": 0, "highest_filled_orbital": {"eV": 0.29, "percent_on_the_guest": 0}, "lowest_empty_orbital": {"eV": 4.82, "percent_on_the_guest": 61}}, "+4": {"is_settled": false, "nearest_atoms_Å": {"O": [1.52, 2.87]}, "guest_off_its_site_Å": 1.34, "largest_move_of_a_host_atom_Å": 2.34, "the_cell's_moment_μB": 1, "moment_on_the_guest_μB": 0.75, "highest_filled_orbital": {"eV": 2.26, "percent_on_the_guest": 71}, "lowest_empty_orbital": {"eV": 4.43, "percent_on_the_guest": 69}}, "+2": {"is_settled": false, "nearest_atoms_Å": {"O": [1.84], "Si": [2.26]}, "guest_off_its_site_Å": 1.07, "largest_move_of_a_host_atom_Å": 1.49, "the_cell's_moment_μB": 1, "moment_on_the_guest_μB": 0.74, "highest_filled_orbital": {"eV": 1.82, "percent_on_the_guest": 70}, "lowest_empty_orbital": {"eV": 4.89, "percent_on_the_guest": 69}}, "+1": {"is_settled": false, "nearest_atoms_Å": {"O": [1.84], "Si": [2.2, 2.25]}, "guest_off_its_site_Å": 1.11, "largest_move_of_a_host_atom_Å": 0.81, "the_cell's_moment_μB": 0, "highest_filled_orbital": {"eV": 1.62, "percent_on_the_guest": 58}, "lowest_empty_orbital": {"eV": 5.69, "percent_on_the_guest": 47}}, "0": {"is_settled": false, "nearest_atoms_Å": {"Si": [2.15, 2.16]}, "guest_off_its_site_Å": 0.75, "largest_move_of_a_host_atom_Å": 0.57, "the_cell's_moment_μB": 1, "moment_on_the_guest_μB": 0.71, "highest_filled_orbital": {"eV": 2.22, "percent_on_the_guest": 68}, "lowest_empty_orbital": {"eV": 5.06, "percent_on_the_guest": 66}}, "-1": {"is_settled": false, "nearest_atoms_Å": {"Si": [2.08, 2.09]}, "guest_off_its_site_Å": 0.78, "largest_move_of_a_host_atom_Å": 0.48, "the_cell's_moment_μB": 0, "highest_filled_orbital": {"eV": 4.11, "percent_on_the_guest": 65}, "lowest_empty_orbital": {"eV": 8.45, "percent_on_the_guest": 1}}}}, "DD-RSH-CAM": {"moments_and_shares": "Hirshfeld's and Voronoi's, in our DFT code", "nearest_atoms_of_the_replaced_atom_Å": {"Si": [1.59, 1.59]}, "by_charge": {"+5": {"is_settled": false, "nearest_atoms_Å": {"O": [1.46, 2.0]}, "guest_off_its_site_Å": 1.7, "largest_move_of_a_host_atom_Å": 2.39, "the_cell's_moment_μB": 0, "highest_filled_orbital": {"eV": 0.33, "percent_on_the_guest": 0}, "lowest_empty_orbital": {"eV": 8.22, "percent_on_the_guest": 61}}, "+4": {"is_settled": false, "nearest_atoms_Å": {"O": [1.54, 1.89]}, "guest_off_its_site_Å": 1.52, "largest_move_of_a_host_atom_Å": 2.39, "the_cell's_moment_μB": 1, "moment_on_the_guest_μB": 0.72, "highest_filled_orbital": {"eV": 3.52, "percent_on_the_guest": 71}, "lowest_empty_orbital": {"eV": 9.3, "percent_on_the_guest": 67}}, "+2": {"is_settled": false, "nearest_atoms_Å": {"O": [1.8], "Si": [2.27]}, "guest_off_its_site_Å": 1.11, "largest_move_of_a_host_atom_Å": 1.56, "the_cell's_moment_μB": 1, "moment_on_the_guest_μB": 0.75, "highest_filled_orbital": {"eV": 2.44, "percent_on_the_guest": 73}, "lowest_empty_orbital": {"eV": 8.13, "percent_on_the_guest": 69}}, "+1": {"is_settled": false, "nearest_atoms_Å": {"O": [1.81], "Si": [2.21, 2.25]}, "guest_off_its_site_Å": 1.16, "largest_move_of_a_host_atom_Å": 0.82, "the_cell's_moment_μB": 0, "highest_filled_orbital": {"eV": 2.47, "percent_on_the_guest": 62}, "lowest_empty_orbital": {"eV": 9.07, "percent_on_the_guest": 46}}, "0": {"is_settled": false, "nearest_atoms_Å": {"Si": [2.16, 2.16]}, "guest_off_its_site_Å": 0.77, "largest_move_of_a_host_atom_Å": 0.6, "the_cell's_moment_μB": 1, "moment_on_the_guest_μB": 0.73, "highest_filled_orbital": {"eV": 2.92, "percent_on_the_guest": 72}, "lowest_empty_orbital": {"eV": 8.3, "percent_on_the_guest": 66}}, "-1": {"is_settled": false, "nearest_atoms_Å": {"Si": [2.09, 2.09]}, "guest_off_its_site_Å": 0.8, "largest_move_of_a_host_atom_Å": 0.52, "the_cell's_moment_μB": 0, "highest_filled_orbital": {"eV": 5.19, "percent_on_the_guest": 67}, "lowest_empty_orbital": {"eV": 11.6, "percent_on_the_guest": 1}}}}}, "structure": {"host": {"relaxed_in": "r²SCAN", "relaxed_by": "our DFT code", "cell": {"a": 4.92, "c": 5.416}, "sites": [["Si", "3a", 0.4689, 0, "2/3"], ["O", "6c", 0.1439, 0.7308, 0.5489]], "starting_structure": "a measured one from the Crystallography Open Database"}, "defect_in_r²SCAN": {"supercell_vectors_Å": [[-4.92, -8.521, 0.0], [-9.839, 0.0, 0.0], [0.0, 0.0, -10.832]], "the_16_nearest_atoms_from_the_guest_by_charge_Å": {"+5, not settled": [["O", 0.65, 1.03, 0.83], ["O", -1.9, 0.77, -0.81], ["O", -1.83, -0.64, 1.17], ["O", -0.06, 1.67, -2.21], ["Si", -2.93, 0.04, 0.21], ["O", 0.11, -1.77, 2.42], ["Si", -1.49, 2.18, -1.71], ["Si", -1.4, -2.1, 1.98], ["Si", 0.94, 2.32, 2.1], ["O", -1.44, -3.12, 0.74], ["O", 3.35, 0.57, -0.92], ["O", -0.12, -1.94, -2.98], ["O", -1.44, 3.25, -0.54], ["O", -0.06, 1.73, 3.17], ["O", 3.43, -0.62, 1.35], ["O", 0.5, 3.58, 1.27]], "+4, not settled": [["O", 0.6, 1.14, 0.8], ["O", -0.79, 1.54, -2.25], ["O", 2.71, 0.56, -1.01], ["O", -0.65, -1.7, 2.38], ["O", 2.74, -0.71, 1.28], ["Si", 0.39, 2.34, 2.01], ["O", -2.84, -0.74, 1.26], ["O", -2.94, 0.69, -1.06], ["Si", -2.24, 2.03, -1.71], ["O", -0.67, 1.68, 3.0], ["Si", -2.15, -2.08, 1.91], ["Si", 3.6, -0.05, 0.14], ["Si", -3.66, -0.04, 0.12], ["O", -0.8, -1.97, -2.98], ["O", -2.09, 3.07, -0.51], ["O", -2.04, -3.12, 0.67]], "+2, not settled": [["O", -1.31, 0.2, 1.29], ["Si", 1.82, 1.1, 0.77], ["O", -2.08, 1.69, -0.65], ["Si", -1.28, -1.19, 2.34], ["O", -0.1, -1.19, -2.67], ["Si", -2.74, 0.91, 0.58], ["O", -1.27, -2.41, 1.31], ["O", 1.21, 2.45, 1.37], ["O", 2.71, 1.41, -0.57], ["O", 0.39, -3.01, -0.71], ["O", 2.67, 0.31, 1.87], ["O", 0.09, -1.0, 3.11], ["Si", 0.82, -2.37, -2.1], ["O", -0.15, 2.9, -1.97], ["O", -2.62, -1.55, -1.96], ["Si", -1.49, 3.13, -1.13]], "+1, not settled": [["O", -1.37, 1.13, -0.52], ["Si", 1.88, 1.09, 0.38], ["Si", 0.71, -1.42, -1.61], ["O", -2.32, -0.01, 1.7], ["O", 0.36, -2.79, -0.83], ["O", 2.65, 0.0, 1.25], ["Si", -2.84, 0.72, 0.39], ["O", 1.46, 2.4, 1.19], ["O", -1.61, -2.47, 1.03], ["O", -0.13, -1.17, -2.95], ["Si", -1.73, -1.43, 2.27], ["Si", -1.19, 2.64, -1.36], ["O", -0.3, -1.22, 2.96], ["O", 2.75, 1.46, -0.92], ["O", 0.12, 2.4, -2.23], ["O", 2.28, -1.39, -1.96]], "0, not settled": [["Si", 1.74, 1.14, 0.54], ["Si", 0.59, -1.49, -1.46], ["O", 1.06, 2.49, 1.11], ["O", 0.13, -2.87, -0.75], ["O", -0.31, -1.09, -2.75], ["O", -2.45, 1.62, -0.65], ["O", -1.82, -2.23, 1.07], ["O", -2.57, 0.26, 1.67], ["O", -0.49, -0.84, 2.92], ["O", 2.6, 0.42, 1.71], ["O", 2.68, 1.5, -0.73], ["Si", -1.94, -1.11, 2.25], ["O", -0.39, 2.66, -1.92], ["O", 2.12, -1.61, -1.96], ["Si", -0.85, -3.37, 0.45], ["Si", -3.41, 0.94, 0.46]], "-1, not settled": [["Si", 1.64, 1.2, 0.39], ["Si", 0.57, -1.34, -1.51], ["O", 0.98, 2.59, 0.97], ["O", 0.04, -2.81, -0.98], ["Si", -1.9, -0.97, 2.1], ["O", -1.85, -2.16, 0.99], ["O", -2.56, 0.41, 1.56], ["O", -0.28, -0.98, -2.89], ["O", -0.56, -0.69, 2.94], ["O", -2.46, 1.8, -0.77], ["O", 2.65, 0.65, 1.57], ["O", 2.6, 1.6, -0.87], ["O", 2.11, -1.48, -2.05], ["Si", -0.84, -3.25, 0.31], ["O", -0.4, 2.87, -2.07], ["Si", -3.37, 1.09, 0.35]]}}}, "notes": {"on all the methods": ["Charges from +5 to −1 were calculated, in a supercell of 72 atoms whose images lie 9.8 Å apart. There, at one mean-value k-point, away from Γ, VASP relaxed 162 defect structures with PBEsol, and then, with r²SCAN, the best at each charge that the defect held. A relaxation stops, often at its first step in the second functional, once it is predicted to gain under 4 meV more in the first or 8 meV in the second (16 after its first step), and that gain is counted. One that runs out of steps may have up to 50 meV left. The size correction (after Kumagai and Oba) uses a static permittivity of 4.4 to 4.6 by axis. Of the structures in PBEsol, 84 began from random distortions, at charges of +5, +4, +3, +2, +1, 0 and −1, and three of these came to no usable end. Where PBEsol left other forms near the best there, the lowest few were relaxed in r²SCAN too. Last, 19 in PBEsol began from the best structure of a nearby charge. That stage found no clearly lower state that is counted. Since the first supercell's size can decide between close structures, 13 more of them, at charges of +5, +4, +3, +1 and −1, were relaxed in r²SCAN in a larger one too. So were two that came of relaxing a winner's structure at a nearby charge in the first supercell, at charges of +5 and +4. For the charge +5 such a structure lies 0.46 eV (6% of HSE06's gap) below the earlier choice there, and 0.07 eV above it in the first supercell. It takes that one's place in both cells. For the charge +4 such a structure lies 0.73 eV (9% of HSE06's gap) below the earlier choice there, and 0.14 eV below it in the first supercell. It began from a structure that had won at +5, and takes the earlier one's place in both cells. Unless it was supplied later, a structure that was replaced didn't go on to the hybrids, in which it could be the lower. After all that, two more structures were supplied, since other runs of ours suggested a lower state or a further stable charge. At +5 and +4 there were two from a separate search of ours for the same defect, in r²SCAN and HSE06, whose moves of the atoms were copied from a wider supercell. Each was relaxed in r²SCAN in the first supercell and, if it was sound there, in the larger one, which decides. That lowered r²SCAN's own state by 2.25 eV at +5 and 1.27 eV at +4. No such find was supplied at other charges, whose changes in the larger supercell stay as they were.", "At a charge of +5 the larger supercell changed the energy by far more than is usual, so the two cells may have relaxed to different structures, and the energies and levels there are less sure.", "Only the nearest neighbours are listed, so longer bonds may be left out.", "Every value leaves out spin–orbit coupling, which in r²SCAN hardly changes the host's gap.", "The host was relaxed with its symmetry kept. On a coarser k-mesh that both codes took, VASP's gap with the supercell's PAW files differs from our DFT code's in HSE06 by −0.005 eV (−0.1%), and in DD-RSH-CAM by −0.001 eV (+0.0%).", "DD-RSH-CAM's share of exact exchange comes from the electronic permittivity in r²SCAN, and wasn't made self-consistent. Fitted to the screening in the random-phase approximation on r²SCAN's bands, its inverse range is 1.42 Å⁻¹.", "The search can still miss a lower structure. In 91 settled defects of a random sample, twelve further random starting structures at each charge that they held lowered the least energy at some Fermi level by over 0.1 eV in 11, in r²SCAN's first supercell. The median of those falls was 0.4 eV (17% of the gap), and the largest 1.9 eV. Counting unstable charges too, 27 of 424 states fell by over 0.1 eV. This record's values include no such further random structures.", "To scale any error here, 0.1 eV is 1.3% of this crystal's gap in HSE06. The tests and other runs of ours that the methods' notes cite mostly used earlier builds of the programs."], "on r²SCAN": ["Aligned by the mean electrostatic potential, HSE06's valence-band top lies 0.89 eV below r²SCAN's, and its conduction-band bottom 0.30 eV above r²SCAN's, whose gap is 6.60 eV with the supercell's settings. Unless it is said below, a deep level stays put while those edges move, so its depth changes by that edge's shift.", "With r²SCAN, VASP also relaxed the states that are stable or nearly so in a larger supercell, of 162 atoms whose images lie 13.8 Å apart, and corrected them likewise. That changed their energies by −1.53 eV at +5, −0.09 eV at +4, +0.77 eV at +3, +0.37 eV at +2, +0.28 eV at +1, −0.12 eV at 0 and −0.16 eV at −1. The results include those changes, while the structures and the relaxation that follows a capture are the first cell's. Any other charge takes the change of the nearest one that was repeated, or of that one's earlier structure where the larger cell chose another. Counting from the valence-band top, and with the structures that the larger cell chose, the first cell alone gave (+4/+3) at 1.18 eV; (+3/+2) at 1.36 eV; (+2/+1) at 2.07 eV; (+1/0) at 2.52 eV; (0/−1) at 5.01 eV. Not all of that is settled. A still larger cell might move (+5/+4), (+4/+2), (+1/0) and the formation energy by up to as much again, either way.", "At a charge of −1, it has 2 Si at 2.08 Å, where O had 2 Si at 1.61 Å, and lies 0.7 Å off the site. At a charge of 0, with one unpaired electron and 75% of the atoms' spin on one P, it has 2 Si at 2.15 Å, where O had 2 Si at 1.61 Å, and lies 0.7 Å off the site. At a charge of +1, it has 1 O at 1.85 Å and 1 Si at 2.21 Å, where O had 2 Si at 1.61 Å (of which 1 Si is now 2.26 Å away), and lies 1.1 Å off the site, and 3 O atoms have moved 0.7 to 0.8 Å off their sites. At a charge of +2, with one unpaired electron and 78% of the atoms' spin on one P, it has 1 O at 1.85 Å and 1 Si at 2.26 Å, where O had 2 Si at 1.61 Å (of which 1 Si is now 3.28 Å away), and lies 1.1 Å off the site, and one Si atom has moved 1.5 Å away from the defect's site. At a charge of +4, with one unpaired electron and 74% of the atoms' spin on one P, it has 1 O at 1.52 Å, where O had 2 Si at 1.61 Å (of which 2 Si are now 3.60 to 4.16 Å away), and lies 1.3 Å off the site, and one Si atom has moved 2.3 Å away from the defect's site.", "At a charge of +3 it or the atoms near it can rearrange, but the best such structure that was found misses being stable by 0.54 eV where it comes nearest: it has 2 O at 1.81 Å, where O had 2 Si at 1.61 Å (of which 2 Si are now 2.36 to 3.49 Å away), and lies 1.5 Å off the site, and one Si atom has moved 1.4 Å away from the defect's site.", "At a charge of −1 the defect can capture a hole from the valence-band top, which frees 4.97 eV. The atoms then move, by 2.5 amu^½ Å in mass-weighted distance, and give 0.98 eV to phonons, so the emission peaks at 4.00 eV. Of that relaxation, 0.38 eV is the correction for the cell's size, mostly for the ions' polarisation beyond it. The motion and its forces are only those within the cell. By the forces that set off that motion, the phonons' mean energy is 89 meV, and so the Huang–Rhys factor is 11. That makes the band 0.69 eV wide at half its height in the cold, and 0.72 eV at 300 K. The two states' parabolas cross 4.1 eV up, which is the classical barrier to capture without light. Any error in HSE06's gap passes into these energies. Stiff modes rule the phonons' mean energy, so the Huang–Rhys factor is a lower bound. The hole is taken from its band's edge, though by this method it first traps itself in this crystal, by 0.68 eV, which would lower the zero-phonon line by as much. In our tests of an earlier version of this method in GaN, emission peaks were 0.15 to 0.9 eV too low, or 4 to 26% of its gap.", "At a charge of +5 at least one starting structure didn't settle, or moved atoms too far out for this cell, and is left out. At a charge of +1 even the tetrahedra far from the defect turn, though they keep their bonds, so the energy there depends more than usual on the cell's size. At a charge of +5 the correction for the cell's size is 8.8 eV. It takes the charge as a point, and hasn't been tested here at so high a charge, so what rests on that state is less sure than usual. The study stops at a charge of +5, though the defect may have more electrons to lose. So a level may be missing, and the formation energy too high where the Fermi level is low. Runs beyond it were made, but some didn't settle or moved atoms too far out for this cell.", "The closed shell at a charge of +3 came out unstable beside a stable open one, from whose structure it may not have been started. So a lower form or spin of it may have been missed, and its energy and levels aren't settled.", "These numbers aren't settled, and are only for information. The charges that came out stable are +5, +4, +2, +1, 0 and −1. With the Fermi level at the valence-band top, the formation energy came out at −2.51 eV at a charge of +3. Counted from the valence-band top, the runs put the level (+4/+2) at 1.50 eV.", "O₂ is taken as no richer than at 1000 K and 1 bar, and all else is at 0 K. With the Fermi level less than 1.14 eV above the valence-band top, or less than 0.28 eV below the conduction-band bottom, its energy is below zero, so it would form until it had pushed the Fermi level back.", "The size correction reaches 8.8 eV in the first supercell, so the energy at a charge of +5, +4, +3 and +2 is less sure. The charge +1 is stable by only 0.07 eV, which is within this method's error, so it may not be stable at all. Its structure at a charge of +5 isn't described here, and may differ by bonds that are broken or made. HSE06 often makes so wide a gap too narrow, by a few tenths of an eV or, in the widest, by over 2 eV, so levels may lie further from one edge or both than is given, and one just inside the true gap may be missed. The edges' error also passes into the formation energies of charged states, and of those with a shallow or localised carrier.", "The chemical potentials rest on energies at 0 K in r²SCAN, by our DFT code, of the elements, the host and any competing phases, each relaxed within its symmetry and searched for lower magnetic states in small cells. Those phases were picked from lists of known and predicted crystals by earlier calculations and learned potentials' estimates, so one may have been missed. Unmeasured cells that seem to be only the host with a little of the guest weren't counted.", "The formation energy depends only on the difference between the two chemical potentials, and other pairs may give the same."], "on HSE06": ["Our DFT code then relaxed the perfect cell and ten of the defect's structures in HSE06, on the same lattice. The perfect cell's atoms moved by up to 0.02 Å, which gained 0.04 eV, and the defect's structures were given the same moves beforehand. The valence-band top and the gap of 7.82 eV are HSE06's by our DFT code for the crystal's own cell, whose atoms were relaxed likewise, but on a k-mesh and with its symmetry kept. That widened the gap by 0.03 eV.", "The study in r²SCAN has these doubts. The closed shell at a charge of +3 came out unstable beside a stable open one, from whose structure it may not have been started. So a lower form or spin of it may have been missed, and its energy and levels aren't settled. The hybrid started only from what was supplied, and from that study's structures and what those became in the other hybrid, so a level beside a charge of +3 isn't settled here either.", "At each structure's end our DFT code searched for a lower electronic state, with the net spin free. The atoms were held in that search, so it can miss a state that is lower only once they have moved. For the states that count it found none more than 0.03 eV lower.", "At a charge of +5 the defect was also relaxed from the structure and spin that it has in DD-RSH-CAM, which gave a lower state than it had until then. Last, this hybrid relaxed the defect straight from each supplied structure. At +5 and +4 that gave the state that counts, whose gain on relaxing is from there.", "With r²SCAN, VASP also relaxed the states that are stable or nearly so in a larger supercell, of 162 atoms whose images lie 13.8 Å apart, and corrected them likewise. That changed their energies by −1.53 eV at +5, −0.09 eV at +4, +0.77 eV at +3, +0.37 eV at +2, +0.28 eV at +1, −0.12 eV at 0 and −0.16 eV at −1. HSE06 wasn't run in that cell, and its energies at those charges are given the same changes. A still larger cell might move a level by up to as much again, either way. Any other charge takes the change of the nearest one that was repeated, or of that one's earlier structure where the larger cell chose another.", "As the Fermi level rises through the gap, the defect's charge seems to go from +5 to +4, then +2, then +1, then 0, then −1. (+5/+4) lies 1.24 eV above the valence-band top and 6.58 eV below the conduction-band bottom. (+4/+2) isn't settled, and came out 1.53 eV above the valence-band top and 6.30 eV below the conduction-band bottom. It takes more than one electron at once (negative U), and there the charge +3 lies 0.40 eV higher. (+2/+1) lies 1.93 eV above the valence-band top and 5.89 eV below the conduction-band bottom. (+1/0) lies 2.26 eV above the valence-band top and 5.56 eV below the conduction-band bottom. (0/−1) lies 4.90 eV above the valence-band top and 2.92 eV below the conduction-band bottom.", "Counting from the valence-band top, the study from r²SCAN's energies, in HSE06's gap of 7.79 eV on r²SCAN's structure, has (+5/+4) at 1.15 eV; (+4/+2) at 1.50 eV; (+2/+1) at 1.98 eV; (+1/0) at 2.11 eV; (0/−1) at 4.97 eV. Not all of that study's levels are settled.", "At a charge of −1, it has 2 Si at 2.08 Å, where O had 2 Si at 1.61 Å, and lies 0.8 Å off the site. At a charge of 0, with one unpaired electron and 71% of the atoms' spin on one P, it has 2 Si at 2.16 Å, where O had 2 Si at 1.61 Å, and lies 0.8 Å off the site. At a charge of +1, it has 1 O at 1.84 Å and 1 Si at 2.20 Å, where O had 2 Si at 1.61 Å (of which 1 Si is now 2.25 Å away), and lies 1.1 Å off the site, and 3 O atoms have moved 0.7 to 0.8 Å off their sites. At a charge of +2, with one unpaired electron and 74% of the atoms' spin on one P, it has 1 O at 1.84 Å, where O had 2 Si at 1.61 Å (of which 2 Si are now 2.26 to 3.27 Å away), and lies 1.1 Å off the site, and one Si atom has moved 1.5 Å away from the defect's site. At a charge of +4, with one unpaired electron and 75% of the atoms' spin on one P, it has 1 O at 1.52 Å, where O had 2 Si at 1.61 Å (of which 2 Si are now 3.60 to 4.20 Å away), and lies 1.3 Å off the site, and one Si atom has moved 2.3 Å away from the defect's site.", "At a charge of +3 it can rearrange, but the best such structure that was found misses being stable by 0.40 eV where it comes nearest: it has 2 O at 1.79 Å, where O had 2 Si at 1.61 Å (of which 2 Si are now 2.36 to 3.50 Å away), and lies 1.5 Å off the site, and one Si atom has moved 1.4 Å away from the defect's site.", "The defect's own relaxation in HSE06 gained 10.27 eV at +5, 13.07 eV at +4, 0.03 eV at +3, 0.03 eV at +2, 0.02 eV at +1, 0.01 eV at 0 and 0.02 eV at −1.", "At a charge of −1 the defect can capture a hole from the valence-band top, which frees 4.90 eV. The atoms then move, by 2.4 amu^½ Å in mass-weighted distance, and give 1.05 eV to phonons, so the emission peaks at 3.85 eV. Of that relaxation, 0.38 eV is the correction for the cell's size, mostly for the ions' polarisation beyond it. The motion and its forces are only those within the cell. By the forces that set off that motion, the phonons' mean energy is 90 meV, and so the Huang–Rhys factor is 12. That makes the band 0.72 eV wide at half its height in the cold, and 0.75 eV at 300 K. The two states' parabolas cross 3.5 eV up, which is the classical barrier to capture without light. Any error in HSE06's gap passes into these energies. Stiff modes rule the phonons' mean energy, so the Huang–Rhys factor is a lower bound. This hybrid's light, as it's calculated here, wasn't checked against measurement.", "At a charge of +5 at least one starting structure didn't settle, or moved atoms too far out for this cell, and is left out. At a charge of +2 and +1 even the tetrahedra far from the defect turn, though they keep their bonds, so the energy there depends more than usual on the cell's size. At a charge of +5 the correction for the cell's size is 7.9 eV. It takes the charge as a point, and hasn't been tested here at so high a charge, so what rests on that state is less sure than usual. The study stops at a charge of +5, though the defect may have more electrons to lose. So a level may be missing where the Fermi level is low. Runs beyond it were made, but some didn't settle or moved atoms too far out for this cell.", "HSE06 often makes so wide a gap too narrow, by a few tenths of an eV or, in the widest, by over 2 eV, so levels may lie further from one edge or both than is given, and one just inside the true gap may be missed."], "on DD-RSH-CAM": ["Our DFT code then relaxed the perfect cell and ten of the defect's structures in DD-RSH-CAM, on the same lattice. The perfect cell's atoms moved by up to 0.10 Å, which gained 1.10 eV, and the defect's structures were given the same moves beforehand. The valence-band top and the gap of 10.96 eV are DD-RSH-CAM's by our DFT code for the crystal's own cell, whose atoms were relaxed likewise, but on a k-mesh and with its symmetry kept. That widened the gap by 0.13 eV. DD-RSH-CAM's share of exact exchange falls from 100% at short range to 42% at long range, which is the inverse of the crystal's electronic permittivity, and is half way between at 0.3 Å.", "The study in r²SCAN has these doubts. The closed shell at a charge of +3 came out unstable beside a stable open one, from whose structure it may not have been started. So a lower form or spin of it may have been missed, and its energy and levels aren't settled. The hybrid started only from what was supplied, and from that study's structures and what those became in the other hybrid, so a level beside a charge of +3 isn't settled here either.", "At each structure's end our DFT code searched for a lower electronic state, with the net spin free. The atoms were held in that search, so it can miss a state that is lower only once they have moved. For the states that count it found none more than 0.03 eV lower.", "At a charge of +5 the defect was also relaxed from the structure and spin that it has in HSE06, which gave no clearly lower state that it holds tightly. Last, this hybrid relaxed the defect straight from each supplied structure. At +5 and +4 that gave the state that counts, whose gain on relaxing is from there.", "With r²SCAN, VASP also relaxed the states that are stable or nearly so in a larger supercell, of 162 atoms whose images lie 13.8 Å apart, and corrected them likewise. That changed their energies by −1.53 eV at +5, −0.09 eV at +4, +0.77 eV at +3, +0.37 eV at +2, +0.28 eV at +1, −0.12 eV at 0 and −0.16 eV at −1. DD-RSH-CAM wasn't run in that cell, and its energies at those charges are given the same changes. A still larger cell might move a level by up to as much again, either way. Any other charge takes the change of the nearest one that was repeated, or of that one's earlier structure where the larger cell chose another. But the hybrid's state takes +0.70 eV at +4 instead, which is r²SCAN's change for another of its structures or spins.", "As the Fermi level rises through the gap, the defect's charge seems to go from +5 to +4, then +2, then +1, then 0, then −1. (+5/+4) lies 3.11 eV above the valence-band top and 7.85 eV below the conduction-band bottom. (+4/+2) isn't settled, and came out 3.47 eV above the valence-band top and 7.49 eV below the conduction-band bottom. It takes more than one electron at once (negative U), and there the charge +3 lies 0.33 eV higher. (+2/+1) lies 3.97 eV above the valence-band top and 7.00 eV below the conduction-band bottom. (+1/0) lies 4.26 eV above the valence-band top and 6.70 eV below the conduction-band bottom. (0/−1) lies 7.06 eV above the valence-band top and 3.90 eV below the conduction-band bottom.", "Counting from the valence-band top, the study from r²SCAN's energies, in HSE06's gap of 7.8 eV, has (+5/+4) at 1.15 eV; (+4/+2) at 1.50 eV; (+2/+1) at 1.98 eV; (+1/0) at 2.11 eV; (0/−1) at 4.97 eV. That puts (+5/+4) 6.64 eV, (+4/+2) 6.30 eV, (+2/+1) 5.81 eV, (+1/0) 5.68 eV and (0/−1) 2.82 eV below HSE06's conduction-band bottom. Not all of that study's levels are settled.", "At a charge of −1, it has 2 Si at 2.09 Å, where O had 2 Si at 1.59 Å, and lies 0.8 Å off the site. At a charge of 0, with one unpaired electron and 73% of the atoms' spin on one P, it has 2 Si at 2.16 Å, where O had 2 Si at 1.59 Å, and lies 0.8 Å off the site. At a charge of +1, it has 1 O at 1.81 Å, where O had 2 Si at 1.59 Å (of which 2 Si are now 2.21 to 2.25 Å away), and lies 1.2 Å off the site, and 4 O atoms have moved 0.7 to 0.8 Å off their sites. At a charge of +2, with one unpaired electron and 75% of the atoms' spin on one P, it has 1 O at 1.80 Å, where O had 2 Si at 1.59 Å (of which 2 Si are now 2.27 to 3.30 Å away), and lies 1.1 Å off the site, and one Si atom has moved 1.6 Å away from the defect's site. At a charge of +4, with one unpaired electron and 72% of the atoms' spin on one P, it has 1 O at 1.54 Å, where O had 2 Si at 1.59 Å (of which 2 Si are now 3.69 to 4.30 Å away), and lies 1.5 Å off the site, and one Si atom has moved 2.4 Å away from the defect's site.", "At a charge of +3 it can rearrange, but the best such structure that was found misses being stable by 0.33 eV where it comes nearest: it has 2 O at 1.76 Å, where O had 2 Si at 1.59 Å (of which 2 Si are now 2.36 to 3.57 Å away), and lies 1.5 Å off the site, and one Si atom has moved 1.5 Å away from the defect's site.", "The defect's own relaxation in DD-RSH-CAM gained 11.38 eV at +5, 15.27 eV at +4, 0.55 eV at +3, 0.48 eV at +2, 0.26 eV at +1, 0.09 eV at 0 and 0.13 eV at −1.", "At a charge of −1 the defect can capture a hole from the valence-band top, which frees 7.06 eV. The atoms then move, by 2.3 amu^½ Å in mass-weighted distance, and give 1.05 eV to phonons, so the emission peaks at 6.01 eV. Of that relaxation, 0.40 eV is the correction for the cell's size, mostly for the ions' polarisation beyond it. The motion and its forces are only those within the cell. By the forces that set off that motion, the phonons' mean energy is 94 meV, and so the Huang–Rhys factor is 11. That makes the band 0.74 eV wide at half its height in the cold, and 0.76 eV at 300 K. The two states' parabolas cross 8.6 eV up, which is the classical barrier to capture without light. Any error in DD-RSH-CAM's gap passes into these energies. Stiff modes rule the phonons' mean energy, so the Huang–Rhys factor is a lower bound. This hybrid's light, as it's calculated here, wasn't checked against measurement.", "At a charge of +5 at least one starting structure didn't settle, or moved atoms too far out for this cell, and is left out. At a charge of +4, +2 and +1 even the tetrahedra far from the defect turn, though they keep their bonds, so the energy there depends more than usual on the cell's size. At a charge of +5 the correction for the cell's size is 7.8 eV. It takes the charge as a point, and hasn't been tested here at so high a charge, so what rests on that state is less sure than usual. The study stops at a charge of +5, though the defect may have more electrons to lose. So a level may be missing where the Fermi level is low. Runs beyond it were made, but some didn't settle or moved atoms too far out for this cell.", "In our tests on oxides of Zn, Cd or main-group metals, DD-RSH-CAM's gap was usually wider than the measured one, in nine of them by 0.7 eV on average. So this gap may be too wide, and levels may lie nearer one edge or both than is given."]}, "run_times": ["HSE06 single point, with a search for lower states, in our DFT code (72 atoms): 142 s on 8 vCPUs (AMD EPYC).", "HSE06 relaxation, with a search for lower states, in our DFT code, 7 runs (72 atoms): 133 to 3,374 s each on 8 vCPUs (AMD EPYC, Intel Xeon).", "HSE06 band edges of the host in our DFT code (9 atoms): 10 s on 16 vCPUs (AMD EPYC).", "HSE06 relaxation of the host's own cell in our DFT code (9 atoms): 19 s on 8 vCPUs (AMD EPYC).", "HSE06 band edges of the host in our DFT code (9 atoms): 29 s on 8 vCPUs (Intel Xeon).", "HSE06 relaxation, with a search for lower states, in our DFT code, 3 runs (72 atoms): 16 to 27 s each on one H100.", "HSE06 relaxation, with a search for lower states, in our DFT code, 2 runs (72 atoms): 14 to 16 s each on one H200.", "DD-RSH-CAM single point, with a search for lower states, in our DFT code (72 atoms): 212 s on 8 vCPUs (AMD EPYC).", "DD-RSH-CAM relaxation, with a search for lower states, in our DFT code, 8 runs (72 atoms): 233 to 3,465 s each on 8 vCPUs (AMD EPYC, Intel Xeon).", "DD-RSH-CAM band edges of the host in our DFT code (9 atoms): 22 s on 16 vCPUs (AMD EPYC).", "DD-RSH-CAM relaxation of the host's own cell in our DFT code (9 atoms): 56 s on 8 vCPUs (AMD EPYC).", "DD-RSH-CAM band edges of the host in our DFT code (9 atoms): 30 s on 8 vCPUs (AMD EPYC).", "DD-RSH-CAM relaxation, with a search for lower states, in our DFT code, 4 runs (72 atoms): 24 to 31 s each on one H100.", "DD-RSH-CAM relaxation, with a search for lower states, in our DFT code (72 atoms): 41 s on one H200.", "HSE06 single point, with a search for lower states, in our DFT code (72 atoms): 13 s on one H100.", "DD-RSH-CAM single point, with a search for lower states, in our DFT code (72 atoms): 19 s on one H200.", "HSE06 single point of a reference in our DFT code, 2 runs (2 to 4 atoms): 10 to 20 s each on 8 vCPUs (AMD EPYC).", "r²SCAN single point, with a search for lower states, in our DFT code, 7 runs (72 atoms): 26 to 81 s each on 8 vCPUs (AMD EPYC, Intel Xeon).", "r²SCAN single point of a reference in our DFT code, 2 runs (2 to 4 atoms): 3 to 9 s each on 8 vCPUs (AMD EPYC).", "G₀W₀ of the host in our DFT code (9 atoms): 6 s on 16 vCPUs (AMD EPYC).", "G₀W₀ of a doped supercell in our DFT code, 4 runs (72 atoms): 29 to 102 s each on 16 vCPUs (AMD EPYC)."]}